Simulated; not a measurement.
{"material": "amorphous Hf₇₅Si₉Zr₉Ta₇ oxide", "family": "optical oxide films and glasses", "design": {"base": "Hf", "second": "Zr", "second_percent": 9, "third": "Ta", "third_percent": 7, "fourth": "Si", "fourth_percent": 9}, "nominal_atomic_percent": {"Hf": 24.71, "O": 67.05, "Si": 2.97, "Ta": 2.31, "Zr": 2.97}, "method": "One cell of this glass, which learned potentials quenched from the melt and DFT then relaxed. One cell's values scatter about the glass's. Springs kept the hot anions from pairing. So fast a quench leaves more disorder than a real glass has, and the composition may really crystallise or unmix. VASP then calculated the cells in r²SCAN+rVV10 at one k-point, without spin. A cell counts as relaxed if no force is over 0.15 eV/Å. A learned potential proposes how the ions follow a strain or a field, and directions in which it slides are pinned. That can leave one cell's modulus a fifth too high. The moduli are Voigt's averages, an upper bound. Neighbours are counted within 1.32 times the cation's usual distance to its three nearest anions, and their means are over the cations. The mean bond length averages each kind of bond's median. The formation energy is from the elements' crystals and molecules, whose runs had their own cutoff and k-meshes, with no correction. The electrons' responses are plain r²SCAN's. The spectrum is of independent electrons on a finer mesh, with the empty bands raised by HSE06's shift. Tauc's line is fitted where α is 30,000 to 200,000 per cm, and no gap is given where it ends well below the cells' lowest transitions. The index is at 633 nm, from ε∞ in a finite field, with that spectrum's dispersion.", "check_against_measurements": {"summary": "Against measurements on dense films and bulk glasses of oxides and oxynitrides, this method's mean error, and its root-mean-square error in a change, were: density 1% low and 5% (45 cases); Young's modulus 18% low and 21% (29 cases); index 1% high and 3% (34 cases); dielectric constant κ 3% low and 37% (76 cases); Tauc gap 13% low and 23% (31 cases, and 1 with no value). Over amorphous materials of all sorts, they were 1% high and 2% for 50 bond lengths, and 1% high and 13% for 53 coordination numbers. No formation energy or thermal conductivity was compared.", "properties": {"density": {"bar": "met", "least_change_taken_as_resolved": "12%"}, "Young's modulus": {"bar": "missed, with an error in a change of 21% (23% among films), against a bar of 11% and 64% for predicting no change", "least_change_taken_as_resolved": "26%"}, "refractive index": {"bar": "missed, with an error in a change of 4.1% among films, against a bar of 3.5% and 19% for predicting no change", "least_change_taken_as_resolved": "7%"}, "dielectric constant κ": {"bar": "missed, with an error in a change of 37% (45% among films), against a bar of 15% and 90% for predicting no change", "least_change_taken_as_resolved": "57%"}, "Tauc gap": {"bar": "missed, with an error in a change of 23%, against a bar of 9% and 39% for predicting no change", "least_change_taken_as_resolved": "26%"}, "mean bond length": {"bar": "missed, with an error in a change of 2.7% among films, against a bar of 2% and 22% for predicting no change", "least_change_taken_as_resolved": "4%"}, "mean coordination number": {"bar": "missed, with an error in a change of 13% (15% among films), against a bar of 10% and 69% for predicting no change", "least_change_taken_as_resolved": "17%"}}}, "atoms_in_the_cell": {"Hf": 25, "O": 67, "Si": 3, "Ta": 2, "Zr": 3}, "density_g_per_cm3": 8.21, "youngs_modulus_gpa": 119.446, "mean_coordination": 6.03, "mean_bond_length_angstrom": 2.061, "formation_energy_ev_per_atom": -3.581, "static_dielectric_constant": 15.826, "refractive_index": 2.037, "tauc_gap_ev": 5.218, "bulk_modulus_gpa": 109.313, "shear_modulus_gpa": 45.317, "electronic_dielectric_constant": 4.03, "hse06_gap_between_levels_at_gamma_ev": 5.223, "failures": [], "structure_from_the_learned_potential": {"cubic_cell_side_angstrom": 10.842, "positions_angstrom": {"Hf": [[9.789, 7.044, 9.105], [9.252, 0.425, 7.159], [1.664, 6.874, 4.189], [4.528, 5.749, 5.474], [4.189, 8.081, 1.473], [6.378, 9.031, 5.923], [4.835, 0.985, 1.773], [8.113, 1.025, 3.936], [10.435, 7.587, 1.356], [4.763, 1.495, 5.21], [2.046, 2.154, 3.252], [7.486, 4.097, 4.554], [2.096, 3.184, 6.198], [6.436, 3.456, 10.791], [4.438, 4.406, 2.454], [3.097, 9.886, 4.575], [0.649, 9.163, 7.23], [4.617, 5.887, 9.783], [9.82, 3.326, 1.549], [6.209, 0.336, 8.422], [8.233, 0.737, 0.051], [7.117, 9.375, 2.154], [2.067, 5.825, 7.929], [7.616, 6.161, 1.464], [9.151, 7.201, 4.453]], "O": [[6.322, 1.326, 10.305], [8.735, 4.083, 6.104], [4.568, 10.379, 5.936], [0.672, 7.183, 7.813], [10.786, 6.243, 4.93], [2.42, 9.828, 8.165], [2.673, 5.097, 9.742], [1.104, 3.998, 7.801], [6.345, 4.844, 6.306], [3.054, 9.056, 0.066], [2.405, 1.858, 7.862], [2.81, 0.845, 1.669], [7.29, 10.697, 6.704], [1.816, 0.921, 10.02], [4.109, 3.441, 6.039], [0.356, 1.913, 2.147], [8.18, 0.399, 8.929], [10.242, 1.178, 10.678], [9.609, 5.284, 1.603], [2.426, 5.524, 5.976], [4.822, 2.879, 1.003], [4.202, 0.194, 9.228], [3.865, 5.963, 0.955], [2.675, 1.327, 5.193], [5.585, 4.769, 4.058], [8.038, 5.775, 3.658], [6.526, 5.514, 10.444], [9.28, 5.263, 8.427], [6.588, 2.185, 4.692], [3.136, 8.466, 3.163], [5.256, 9.836, 1.339], [5.161, 7.779, 10.329], [8.691, 2.912, 3.22], [3.382, 5.803, 3.717], [4.933, 3.765, 9.394], [2.365, 3.861, 2.005], [6.124, 7.51, 2.023], [4.134, 2.565, 3.394], [7.291, 3.524, 8.388], [0.434, 3.663, 10.736], [5.678, 9.225, 8.158], [7.958, 7.813, 5.868], [9.728, 8.864, 8.174], [8.341, 2.866, 0.345], [0.286, 9.33, 0.893], [1.207, 6.558, 2.157], [0.432, 6.68, 10.473], [9.622, 2.529, 8.044], [4.372, 5.413, 7.683], [8.644, 7.853, 2.483], [3.324, 7.371, 8.584], [7.058, 0.771, 2.045], [1.14, 3.348, 4.546], [5.455, 1.803, 7.259], [4.563, 0.156, 3.591], [7.087, 9.888, 4.154], [0.009, 8.37, 3.54], [4.986, 7.643, 5.477], [0.279, 0.324, 7.848], [1.919, 8.523, 5.587], [1.303, 10.685, 3.686], [9.236, 1.387, 5.492], [9.556, 10.634, 3.137], [6.55, 4.447, 1.802], [8.174, 9.721, 0.558], [8.783, 7.174, 10.838], [10.332, 9.805, 5.621]], "Si": [[10.724, 9.949, 4.009], [8.758, 3.918, 7.695], [2.687, 0.523, 8.711]], "Ta": [[5.495, 3.725, 7.571], [4.042, 8.932, 9.28]], "Zr": [[0.952, 0.303, 0.943], [1.673, 5.193, 0.641], [0.502, 2.367, 9.137]]}}, "structure_relaxed_by_dft": {"cubic_cell_side_angstrom": 10.815, "positions_angstrom": {"Hf": [[9.738, 7.076, 9.075], [9.238, 0.335, 7.185], [1.657, 6.854, 4.167], [4.51, 5.741, 5.441], [4.163, 8.049, 1.483], [6.347, 9.004, 5.942], [4.838, 0.99, 1.767], [8.103, 1.008, 3.969], [10.403, 7.541, 1.362], [4.751, 1.503, 5.204], [2.055, 2.156, 3.204], [7.478, 4.088, 4.548], [2.072, 3.19, 6.147], [6.436, 3.445, 10.76], [4.444, 4.389, 2.44], [3.109, 9.86, 4.576], [0.679, 9.135, 7.183], [4.593, 5.88, 9.759], [9.802, 3.33, 1.582], [6.191, 0.344, 8.406], [8.227, 0.723, 0.071], [7.095, 9.345, 2.163], [2.052, 5.819, 7.891], [7.588, 6.154, 1.465], [9.107, 7.234, 4.471]], "O": [[6.301, 1.312, 10.31], [8.704, 4.053, 6.11], [4.553, 10.38, 5.96], [0.662, 7.198, 7.835], [10.733, 6.266, 4.936], [2.442, 9.798, 8.123], [2.655, 5.083, 9.691], [1.091, 3.996, 7.761], [6.329, 4.861, 6.293], [3.023, 9.021, 0.081], [2.448, 1.883, 7.821], [2.818, 0.84, 1.641], [7.252, 10.686, 6.69], [1.814, 0.907, 9.967], [4.09, 3.449, 6.001], [0.361, 1.886, 2.119], [8.152, 0.431, 8.915], [10.228, 1.132, 10.624], [9.599, 5.288, 1.629], [2.406, 5.528, 5.935], [4.808, 2.879, 0.977], [4.199, 0.196, 9.213], [3.852, 5.944, 0.944], [2.659, 1.342, 5.154], [5.579, 4.751, 4.049], [8.025, 5.78, 3.677], [6.506, 5.51, 10.44], [9.254, 5.277, 8.42], [6.582, 2.178, 4.7], [3.109, 8.434, 3.163], [5.221, 9.8, 1.372], [5.157, 7.769, 10.322], [8.682, 2.889, 3.24], [3.383, 5.786, 3.686], [4.924, 3.793, 9.371], [2.383, 3.835, 1.976], [6.094, 7.478, 2.037], [4.16, 2.535, 3.362], [7.268, 3.529, 8.398], [0.422, 3.649, 10.722], [5.687, 9.188, 8.145], [7.897, 7.758, 5.928], [9.685, 8.922, 8.12], [8.337, 2.846, 0.379], [0.255, 9.283, 0.834], [1.217, 6.523, 2.147], [0.411, 6.652, 10.439], [9.599, 2.532, 8.068], [4.327, 5.41, 7.641], [8.612, 7.844, 2.479], [3.309, 7.353, 8.576], [7.053, 0.752, 2.059], [1.155, 3.39, 4.471], [5.444, 1.814, 7.246], [4.555, 0.142, 3.595], [7.085, 9.84, 4.176], [0.025, 8.333, 3.481], [4.919, 7.66, 5.449], [0.338, 0.335, 7.761], [1.912, 8.494, 5.576], [1.308, 10.641, 3.658], [9.242, 1.323, 5.514], [9.521, 10.592, 3.099], [6.549, 4.421, 1.806], [8.101, 9.67, 0.53], [8.745, 7.144, 10.81], [10.28, 9.696, 5.568]], "Si": [[10.699, 9.906, 3.966], [8.741, 3.913, 7.705], [2.692, 0.531, 8.654]], "Ta": [[5.476, 3.735, 7.546], [4.035, 8.916, 9.27]], "Zr": [[0.964, 0.265, 0.916], [1.667, 5.175, 0.622], [0.51, 2.376, 9.114]]}}, "run_times": ["melt and quench on the learned potential PET-MAD-S 1.6 (with VASP's single points, to correct its pressure), 6 runs (97 to 101 atoms): 3,054 to 8,871 s each on 4 vCPUs (AMD EPYC, Intel Xeon).", "r²SCAN+rVV10 relaxation in VASP, 6 runs (97 to 101 atoms): 237 to 533 s each on 16 vCPUs (AMD EPYC, Intel Xeon).", "r²SCAN response to a field in VASP, 4 runs (97 to 100 atoms): 879 to 2,095 s each on 16 vCPUs (AMD EPYC).", "r²SCAN+rVV10 force constants in VASP, 4 runs (97 to 100 atoms): 489 to 1,991 s each on 16 vCPUs (AMD EPYC, Intel Xeon).", "r²SCAN+rVV10 elastic constants in VASP, 6 runs (97 to 101 atoms): 714 to 1,346 s each on 16 vCPUs (AMD EPYC, Intel Xeon).", "HSE06 levels in VASP, 4 runs (97 to 100 atoms): 195 to 308 s each on 16 vCPUs (AMD EPYC, Intel Xeon).", "r²SCAN optical spectrum in VASP, 4 runs (97 to 100 atoms): 446 to 883 s each on 16 vCPUs (AMD EPYC, Intel Xeon)."]}